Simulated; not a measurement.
{"material": "amorphous B₀.₈Si₀.₂O₁.₆ on monolayer MoS₂", "family": "amorphous insulators on monolayer channels", "design": {"channel": "MoS2", "host": "B", "guest": "Si", "share": 0.2, "nitrogen": 0}, "what": "one cell of amorphous B₀.₈Si₀.₂O₁.₆", "formula": "B40O80Si10", "method": "Quenched from the melt with the learned potential PET-MAD, which also gave the vibrations, and relaxed with its cell in r²SCAN (our DFT code). The gap with vibrations is from one snapshot, so its difference from the gap at rest is noisy. A gap is at Γ. It passes over one filled level for every 20 anions, and up to as many empty ones that are spread over fewer than ten atoms. The optical permittivity is from r²SCAN in VASP.", "check_against_measurements": {"summary": "This method failed its check, against 20 barriers for holes by photoemission on MoS₂ and WS₂ of one or more layers. A change of insulator was 1.31 eV off (root mean square), where 0.5 was allowed and predicting no change gives 1.28. The values were 1.0 eV off, and the worst, one each of TiO₂ and ZnO, 2.5 eV. Three changes of channel on silica were 0.95 eV off, against 0.57. Six conduction edges by internal photoemission were from 0.4 eV too low to 1.4 eV too high. These figures are from before hydrogen was tethered to the anions in the melt. The channel's gap, which the barrier for electrons subtracts, is unchecked, as are the density, the permittivity and the bonds.", "properties": {}}, "caveats": ["By our own rule, a cell is partly crystallised if its cations' strongest Bragg peak is over half a perfect crystal's. Glassy ones have 0.15 to 0.4 of it, and some lie between.", "The hybrid's gaps of these glasses can miss those of real films by about 2 eV either way. Silica's is 9.9 eV against a measured 8.9 (Afanas'ev and Stesmans, 2000)."], "quench_ps": 13.8, "partly_crystallised": false, "density_g_cm3": 1.584, "optical_permittivity_zz": 1.911, "gap_ev": {"r2scan": 6.614, "hse06": 7.605, "dielectric_dependent_pbe0": 11.059, "dielectric_dependent_pbe0_with_vibrations": 10.552}, "cations": {"B": {"anions_around": 2.95, "median_bond_angstrom": 1.364}, "Si": {"anions_around": 4.0, "median_bond_angstrom": 1.616}}, "largest_force_left_ev_angstrom": 0.067, "structure_from_learned_potential": {"lattice_angstrom": [[12.843, 0.0, 0.0], [0.0, 12.843, 0.0], [0.0, 0.0, 12.843]], "sites_fractional": [["B", 0.3954, 0.9761, 0.5794], ["B", 0.0439, 0.0376, 0.1286], ["B", 0.095, 0.162, 0.2825], ["O", 0.5012, 0.9095, 0.1537], ["O", 0.553, 0.1626, 0.6556], ["B", 0.8201, 0.144, 0.2944], ["B", 0.6206, 0.5915, 0.6229], ["B", 0.1084, 0.5322, 0.4711], ["O", 0.0944, 0.0948, 0.2011], ["O", 0.6713, 0.8562, 0.1097], ["O", 0.5346, 0.5399, 0.587], ["B", 0.7586, 0.0615, 0.9193], ["O", 0.7077, 0.5873, 0.9146], ["O", 0.6458, 0.5909, 0.7247], ["O", 0.0853, 0.2871, 0.0896], ["O", 0.3525, 0.8783, 0.5919], ["O", 0.8564, 0.5598, 0.2036], ["B", 0.2587, 0.0187, 0.4568], ["B", 0.2222, 0.1942, 0.6922], ["O", 0.8384, 0.9765, 0.5631], ["B", 0.3431, 0.3196, 0.6001], ["O", 0.4915, 0.9939, 0.6167], ["O", 0.358, 0.7032, 0.5494], ["O", 0.1746, 0.7712, 0.1286], ["O", 0.1589, 0.012, 0.4928], ["B", 0.6572, 0.3551, 0.4768], ["O", 0.9111, 0.3741, 0.4297], ["O", 0.9608, 0.0828, 0.7491], ["O", 0.2443, 0.7606, 0.3983], ["Si", 0.5104, 0.513, 0.4647], ["O", 0.2255, 0.5777, 0.1062], ["O", 0.8721, 0.9004, 0.0886], ["O", 0.9799, 0.4342, 0.1035], ["B", 0.0803, 0.0299, 0.4206], ["O", 0.2736, 0.3822, 0.5497], ["O", 0.2414, 0.1013, 0.7385], ["B", 0.9836, 0.3747, 0.5079], ["O", 0.0106, 0.957, 0.3922], ["O", 0.3109, 0.2469, 0.6689], ["B", 0.074, 0.6812, 0.3586], ["B", 0.391, 0.7834, 0.6163], ["O", 0.5611, 0.8877, 0.8131], ["Si", 0.2612, 0.4614, 0.0804], ["B", 0.498, 0.3962, 0.8354], ["O", 0.9777, 0.301, 0.5839], ["O", 0.0267, 0.6333, 0.097], ["O", 0.4117, 0.8912, 0.3108], ["B", 0.0164, 0.3536, 0.0438], ["B", 0.9864, 0.8538, 0.4074], ["B", 0.3489, 0.4077, 0.9548], ["O", 0.7785, 0.0663, 0.2589], ["B", 0.8581, 0.1044, 0.7646], ["O", 0.5323, 0.6123, 0.3914], ["B", 0.7629, 0.0375, 0.6084], ["O", 0.2151, 0.5327, 0.4613], ["B", 0.3029, 0.8828, 0.8962], ["O", 0.0559, 0.6211, 0.4457], ["O", 0.6851, 0.6409, 0.5545], ["B", 0.143, 0.3116, 0.1765], ["O", 0.0504, 0.1805, 0.8818], ["O", 0.2182, 0.3865, 0.1721], ["O", 0.9075, 0.827, 0.4731], ["O", 0.3897, 0.4863, 0.4479], ["Si", 0.786, 0.8097, 0.0937], ["O", 0.0928, 0.9531, 0.0883], ["B", 0.0346, 0.2819, 0.672], ["O", 0.3863, 0.4433, 0.0509], ["B", 0.0386, 0.0935, 0.8221], ["B", 0.5696, 0.0659, 0.6166], ["O", 0.538, 0.4873, 0.8697], ["B", 0.4873, 0.8559, 0.2441], ["B", 0.7068, 0.7384, 0.5182], ["O", 0.869, 0.2264, 0.3296], ["O", 0.2783, 0.9426, 0.8119], ["O", 0.8631, 0.5691, 0.9992], ["O", 0.7598, 0.8097, 0.5758], ["O", 0.589, 0.4202, 0.4289], ["O", 0.9933, 0.3135, 0.7649], ["O", 0.5446, 0.7693, 0.2655], ["O", 0.4031, 0.3655, 0.8743], ["B", 0.0107, 0.2783, 0.8641], ["O", 0.1079, 0.0132, 0.8328], ["O", 0.1285, 0.2622, 0.2691], ["O", 0.6484, 0.3258, 0.579], ["O", 0.6621, 0.0312, 0.5764], ["O", 0.2798, 0.9352, 0.1864], ["Si", 0.4817, 0.7895, 0.8157], ["B", 0.7899, 0.6403, 0.2251], ["O", 0.6791, 0.0158, 0.8643], ["O", 0.0352, 0.7801, 0.3493], ["Si", 0.5492, 0.2875, 0.6482], ["B", 0.207, 0.02, 0.7962], ["B", 0.2935, 0.4655, 0.4864], ["O", 0.7879, 0.1055, 0.6859], ["O", 0.2569, 0.896, 0.989], ["O", 0.126, 0.2289, 0.6656], ["Si", 0.2012, 0.8897, 0.1005], ["Si", 0.6118, 0.6924, 0.3373], ["O", 0.7845, 0.738, 0.9893], ["O", 0.9468, 0.0677, 0.0945], ["O", 0.0753, 0.1291, 0.3811], ["O", 0.0598, 0.4478, 0.5124], ["O", 0.4544, 0.7577, 0.6955], ["O", 0.3401, 0.0449, 0.5214], ["O", 0.8165, 0.7385, 0.1927], ["O", 0.698, 0.6228, 0.275], ["O", 0.5376, 0.6905, 0.8678], ["B", 0.8374, 0.3064, 0.3967], ["B", 0.3219, 0.9429, 0.283], ["O", 0.5492, 0.3367, 0.7635], ["O", 0.1195, 0.6327, 0.2752], ["Si", 0.1371, 0.6556, 0.1532], ["O", 0.7765, 0.0416, 0.0214], ["O", 0.5604, 0.9426, 0.9879], ["B", 0.8348, 0.8742, 0.5351], ["O", 0.4477, 0.3291, 0.5845], ["B", 0.7856, 0.6332, 0.9675], ["B", 0.2992, 0.7302, 0.4696], ["B", 0.602, 0.9474, 0.8909], ["B", 0.8651, 0.0049, 0.07], ["O", 0.3783, 0.809, 0.8834], ["O", 0.673, 0.7653, 0.4211], ["O", 0.2405, 0.4179, 0.9589], ["O", 0.8273, 0.1228, 0.8654], ["O", 0.7349, 0.3123, 0.4175], ["B", 0.5806, 0.9026, 0.0839], ["O", 0.2737, 0.0073, 0.3523], ["Si", 0.6064, 0.5887, 0.8433], ["O", 0.9849, 0.3433, 0.9434], ["Si", 0.9325, 0.5504, 0.1015]]}, "structure_after_r2scan": {"lattice_angstrom": [[13.044, 0.128, -0.106], [0.128, 12.226, -0.441], [-0.106, -0.441, 13.123]], "sites_fractional": [["B", 0.4237, 0.9597, 0.5664], ["B", 0.0202, 0.0482, 0.1487], ["B", 0.1026, 0.1657, 0.2989], ["O", 0.5068, 0.9172, 0.1563], ["O", 0.5416, 0.1624, 0.6343], ["B", 0.8414, 0.1177, 0.3422], ["B", 0.6117, 0.6119, 0.625], ["B", 0.1081, 0.5432, 0.4587], ["O", 0.0354, 0.1065, 0.2394], ["O", 0.6602, 0.8469, 0.0781], ["O", 0.5293, 0.5615, 0.5776], ["B", 0.7531, 0.0561, 0.9218], ["O", 0.7006, 0.5636, 0.9058], ["O", 0.6312, 0.5991, 0.7251], ["O", 0.0903, 0.2651, 0.094], ["O", 0.3701, 0.8786, 0.6068], ["O", 0.852, 0.5545, 0.2122], ["B", 0.283, 0.0071, 0.4474], ["B", 0.2328, 0.1814, 0.6761], ["O", 0.8511, 0.9998, 0.5511], ["B", 0.3398, 0.3182, 0.5809], ["O", 0.5236, 0.9744, 0.5921], ["O", 0.3274, 0.6959, 0.5817], ["O", 0.1483, 0.7666, 0.0993], ["O", 0.1946, 0.0218, 0.5012], ["B", 0.6526, 0.3595, 0.4732], ["O", 0.9028, 0.3854, 0.4624], ["O", 0.9576, 0.0811, 0.741], ["O", 0.2517, 0.7672, 0.419], ["Si", 0.5045, 0.5227, 0.4585], ["O", 0.1992, 0.5602, 0.0857], ["O", 0.8588, 0.8919, 0.0904], ["O", 0.9739, 0.4117, 0.1198], ["B", 0.1102, 0.048, 0.4408], ["O", 0.2707, 0.3814, 0.5308], ["O", 0.2641, 0.0924, 0.7268], ["B", 0.9894, 0.3913, 0.5234], ["O", 0.0298, 0.9811, 0.4259], ["O", 0.3112, 0.2358, 0.637], ["B", 0.0803, 0.6949, 0.3444], ["B", 0.3784, 0.7781, 0.6426], ["O", 0.5312, 0.9121, 0.8252], ["Si", 0.2558, 0.4443, 0.0648], ["B", 0.4885, 0.4029, 0.8223], ["O", 0.9997, 0.3211, 0.5985], ["O", 0.0036, 0.6205, 0.0945], ["O", 0.4115, 0.8741, 0.2962], ["B", 0.0212, 0.3365, 0.0534], ["B", 0.0005, 0.8747, 0.4101], ["B", 0.3447, 0.3953, 0.9392], ["O", 0.8066, 0.0359, 0.297], ["B", 0.8578, 0.0896, 0.7693], ["O", 0.5245, 0.6219, 0.3868], ["B", 0.7707, 0.0518, 0.6017], ["O", 0.2125, 0.5357, 0.4451], ["B", 0.2937, 0.8882, 0.9079], ["O", 0.0582, 0.6332, 0.4249], ["O", 0.6786, 0.6714, 0.5747], ["B", 0.1596, 0.2922, 0.1713], ["O", 0.062, 0.1729, 0.8703], ["O", 0.2331, 0.3676, 0.1567], ["O", 0.915, 0.8393, 0.4553], ["O", 0.386, 0.4927, 0.4429], ["Si", 0.7739, 0.7975, 0.0882], ["O", 0.0891, 0.9725, 0.1117], ["B", 0.0555, 0.2899, 0.6801], ["O", 0.3782, 0.4465, 0.0323], ["B", 0.0455, 0.0874, 0.7997], ["B", 0.5814, 0.0663, 0.594], ["O", 0.514, 0.5048, 0.8592], ["B", 0.4947, 0.8528, 0.2359], ["B", 0.704, 0.7595, 0.5232], ["O", 0.8805, 0.2056, 0.3896], ["O", 0.2863, 0.9384, 0.8179], ["O", 0.8388, 0.5254, 0.0121], ["O", 0.7761, 0.8283, 0.5646], ["O", 0.5823, 0.422, 0.4248], ["O", 0.0256, 0.3294, 0.7755], ["O", 0.5624, 0.7707, 0.2556], ["O", 0.4007, 0.3588, 0.8573], ["B", 0.0325, 0.2803, 0.8661], ["O", 0.1169, 0.005, 0.7886], ["O", 0.1608, 0.2465, 0.2627], ["O", 0.6411, 0.3306, 0.5713], ["O", 0.6777, 0.0552, 0.5543], ["O", 0.2786, 0.9118, 0.1766], ["Si", 0.4695, 0.8003, 0.8387], ["B", 0.7807, 0.6361, 0.2334], ["O", 0.6627, 0.0343, 0.8707], ["O", 0.053, 0.8035, 0.3442], ["Si", 0.5433, 0.2936, 0.6349], ["B", 0.2201, 0.0141, 0.7794], ["B", 0.2908, 0.4679, 0.4737], ["O", 0.7808, 0.0982, 0.6987], ["O", 0.226, 0.9107, 0.9832], ["O", 0.1328, 0.2136, 0.6682], ["Si", 0.186, 0.8904, 0.0958], ["Si", 0.6104, 0.6979, 0.3424], ["O", 0.7904, 0.7113, 0.9902], ["O", 0.9298, 0.0685, 0.0978], ["O", 0.1138, 0.1482, 0.3999], ["O", 0.0606, 0.4682, 0.5119], ["O", 0.4268, 0.7498, 0.7279], ["O", 0.3776, 0.0171, 0.493], ["O", 0.7877, 0.7346, 0.1912], ["O", 0.7023, 0.6179, 0.2967], ["O", 0.5492, 0.7119, 0.882], ["B", 0.8385, 0.3055, 0.4273], ["B", 0.3212, 0.9254, 0.2717], ["O", 0.5465, 0.3459, 0.7505], ["O", 0.1212, 0.6426, 0.2583], ["Si", 0.118, 0.6499, 0.1362], ["O", 0.7657, 0.0377, 0.0219], ["O", 0.5513, 0.9732, 0.9985], ["B", 0.8469, 0.8911, 0.5206], ["O", 0.442, 0.3386, 0.5765], ["B", 0.777, 0.6013, 0.9692], ["B", 0.2869, 0.7279, 0.4952], ["B", 0.583, 0.9732, 0.9], ["B", 0.8526, 0.0001, 0.0708], ["O", 0.3749, 0.8165, 0.9176], ["O", 0.659, 0.7803, 0.4318], ["O", 0.2385, 0.3843, 0.9473], ["O", 0.8366, 0.0892, 0.8708], ["O", 0.7362, 0.3209, 0.4199], ["B", 0.5754, 0.9122, 0.0788], ["O", 0.2714, 0.9925, 0.3431], ["Si", 0.5996, 0.5951, 0.8421], ["O", 0.0029, 0.3412, 0.9518], ["Si", 0.9175, 0.5296, 0.1087]]}, "run_times": ["r²SCAN and HSE06 on the channel in our DFT code, 2 runs (3 to 12 atoms): 8 to 30 s each on 16 vCPUs (AMD EPYC, Intel Xeon).", "melt, quench and vibrations of the glass with PET-MAD, 6 runs (130 atoms): 3,027 to 3,882 s each on 4 vCPUs (AMD EPYC).", "r²SCAN relaxation of the glass in our DFT code, 6 runs (130 atoms): 197 to 810 s each on 16 vCPUs (AMD EPYC, Intel Xeon).", "levels of the glass in our DFT code, once with HSE06 and twice with dielectric-dependent PBE0, 6 runs (130 atoms): 247 to 446 s each on 16 vCPUs (AMD EPYC).", "melt and quench of the film with PET-MAD, 16 runs (155 atoms): 1,628 to 8,226 s each on 4 vCPUs (AMD EPYC, Intel Xeon).", "relaxation of the sheet on the film with PET-MAD and D3, 16 runs (191 atoms): 598 to 1,290 s each on 4 vCPUs (AMD EPYC).", "r²SCAN+rVV10 relaxation of the stack in our DFT code, 16 runs (191 atoms): 66 to 151 s each on 16 vCPUs (AMD EPYC, Intel Xeon)."]}